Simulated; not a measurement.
{"series": "exchange with a surface group, as the crystal changes (reaction: NH₃(g) + H* → NH₂* + H₂(g); face: (11-20); cover of the other sites: none; other atom's group: H)", "what_changes": "the crystal", "about": "These values are gathered from the members' own records, and the series may have further members that aren't given here. A pair of members is compared in the methods that have both. The methods disagree on it if two put it in opposite orders, each by more than any stated margin, and it's otherwise too close to tell if one is within that margin. Signs are counted likewise. A percentage is null where the mean size is within the margin. Agreement between methods doesn't show that they're right.", "quantities": [{"quantity": "the adsorption energy, in eV", "methods_and_checks": ["Plane-wave PAW DFT on slabs in the DFT code, with no zero-point terms. A learned potential proposed the structures, r²SCAN+rVV10 converged them, and any other method is a single point on those. This sort of step hasn't been checked against measurements. Where 17 of our saddles' energies from the gas were set against experiments, mostly for small molecules on silicon and metals, r²SCAN+rVV10 was off by 0.38 eV on average (70% of their mean size), and too low in 16. On the same structures the error was 0.30 eV (55%) in rev-vdW-DF2, 0.28 eV (51%) in RPBE. RPBE has no dispersion term, so can put a state that dispersion binds, as it does a large adsorbed molecule, far too high. The methods' agreement is therefore also counted without it."], "members": [{"member": "AlN, at a surface Al atom", "note": "Its own record lists a doubt.", "r²SCAN+rVV10": -2.17, "HSE06-D3(BJ)": -2.19, "rev-vdW-DF2": -2.01, "RPBE": -1.51, "ωB97M-V": -2.12}, {"member": "GaN, at a surface Ga atom", "note": "Its own record lists a doubt. Its path starts with one bond already parted, for which no saddle was located. In its lowest product the fragment is on a neighbouring Ga atom, and the group's own site is bare, so the reaction energy includes any difference between those sites.", "r²SCAN+rVV10": -1.92, "HSE06-D3(BJ)": -1.92, "rev-vdW-DF2": -1.76, "RPBE": -1.22, "ωB97M-V": -1.89}, {"member": "InN, at a surface In atom", "note": "Its own record lists a doubt. Its path starts with one bond already parted, for which no saddle was located. A deeper minimum, in which a bond had already parted, isn't counted. In its lowest product the fragment is on a neighbouring In atom, and the group's own site is bare, so the reaction energy includes any difference between those sites.", "r²SCAN+rVV10": -1.67, "HSE06-D3(BJ)": -1.67, "rev-vdW-DF2": -1.51, "RPBE": -1.01, "ωB97M-V": -1.69}], "agreement": {"margin": 0.03, "all methods but RPBE": {"on_each_member's_sign": {"agree": 3, "disagree": 0}, "on_each_pair's_order": {"agree": 3, "disagree": 0}}, "all methods": {"on_each_member's_sign": {"agree": 3, "disagree": 0}, "on_each_pair's_order": {"agree": 3, "disagree": 0}}, "HSE06-D3(BJ) against r²SCAN+rVV10": {"on_each_member's_sign": {"agree": 3, "disagree": 0}, "on_each_pair's_order": {"agree": 3, "disagree": 0}, "mean_difference": -0.00667, "mean_absolute_difference_as_percent_of_the_mean_size": 0.3, "mean_absolute_difference_in_changes_between_members_as_percent_of_their_mean_size": 4.0}, "rev-vdW-DF2 against r²SCAN+rVV10": {"on_each_member's_sign": {"agree": 3, "disagree": 0}, "on_each_pair's_order": {"agree": 3, "disagree": 0}, "mean_difference": 0.16, "mean_absolute_difference_as_percent_of_the_mean_size": 8.3, "mean_absolute_difference_in_changes_between_members_as_percent_of_their_mean_size": 0.0}, "ωB97M-V against r²SCAN+rVV10": {"on_each_member's_sign": {"agree": 3, "disagree": 0}, "on_each_pair's_order": {"agree": 3, "disagree": 0}, "mean_difference": 0.02, "mean_absolute_difference_as_percent_of_the_mean_size": 1.7, "mean_absolute_difference_in_changes_between_members_as_percent_of_their_mean_size": 14.0}, "RPBE against r²SCAN+rVV10": {"on_each_member's_sign": {"agree": 3, "disagree": 0}, "on_each_pair's_order": {"agree": 3, "disagree": 0}, "mean_difference": 0.673, "mean_absolute_difference_as_percent_of_the_mean_size": 35.1, "mean_absolute_difference_in_changes_between_members_as_percent_of_their_mean_size": 8.0}}}, {"quantity": "the reaction energy, in eV", "methods_and_checks": ["Plane-wave PAW DFT on slabs in the DFT code, with no zero-point terms. A learned potential proposed the structures, r²SCAN+rVV10 converged them, and any other method is a single point on those. This sort of step hasn't been checked against measurements. Where 17 of our saddles' energies from the gas were set against experiments, mostly for small molecules on silicon and metals, r²SCAN+rVV10 was off by 0.38 eV on average (70% of their mean size), and too low in 16. On the same structures the error was 0.30 eV (55%) in rev-vdW-DF2, 0.28 eV (51%) in RPBE. RPBE has no dispersion term, so can put a state that dispersion binds, as it does a large adsorbed molecule, far too high. The methods' agreement is therefore also counted without it."], "members": [{"member": "AlN, at a surface Al atom", "note": "Its own record lists a doubt.", "r²SCAN+rVV10": -0.79, "HSE06-D3(BJ)": -0.7, "rev-vdW-DF2": -0.78, "RPBE": -0.46, "ωB97M-V": -0.72}, {"member": "GaN, at a surface Ga atom", "note": "Its own record lists a doubt. In its lowest product the fragment is on a neighbouring Ga atom, and the group's own site is bare, so the reaction energy includes any difference between those sites.", "r²SCAN+rVV10": -0.32, "HSE06-D3(BJ)": -0.27, "rev-vdW-DF2": -0.29, "RPBE": -0.02, "ωB97M-V": -0.28}, {"member": "InN, at a surface In atom", "note": "Its own record lists a doubt. A deeper minimum, in which a bond had already parted, isn't counted. In its lowest product the fragment is on a neighbouring In atom, and the group's own site is bare, so the reaction energy includes any difference between those sites.", "r²SCAN+rVV10": -0.08, "HSE06-D3(BJ)": 0.03, "rev-vdW-DF2": -0.1, "RPBE": 0.19, "ωB97M-V": 0.02}], "agreement": {"margin": 0.03, "all methods but RPBE": {"on_each_member's_sign": {"agree": 2, "disagree": 0, "too_close_to_tell": 1}, "on_each_pair's_order": {"agree": 3, "disagree": 0}}, "all methods": {"on_each_member's_sign": {"agree": 1, "disagree": 1, "too_close_to_tell": 1}, "on_each_pair's_order": {"agree": 3, "disagree": 0}}, "HSE06-D3(BJ) against r²SCAN+rVV10": {"on_each_member's_sign": {"agree": 2, "disagree": 0, "too_close_to_tell": 1}, "on_each_pair's_order": {"agree": 3, "disagree": 0}, "mean_difference": 0.0833, "mean_absolute_difference_as_percent_of_the_mean_size": 21.0, "mean_absolute_difference_in_changes_between_members_as_percent_of_their_mean_size": 8.5}, "rev-vdW-DF2 against r²SCAN+rVV10": {"on_each_member's_sign": {"agree": 3, "disagree": 0}, "on_each_pair's_order": {"agree": 3, "disagree": 0}, "mean_difference": 0.00667, "mean_absolute_difference_as_percent_of_the_mean_size": 5.0, "mean_absolute_difference_in_changes_between_members_as_percent_of_their_mean_size": 7.0}, "ωB97M-V against r²SCAN+rVV10": {"on_each_member's_sign": {"agree": 2, "disagree": 0, "too_close_to_tell": 1}, "on_each_pair's_order": {"agree": 3, "disagree": 0}, "mean_difference": 0.07, "mean_absolute_difference_as_percent_of_the_mean_size": 17.6, "mean_absolute_difference_in_changes_between_members_as_percent_of_their_mean_size": 8.5}, "RPBE against r²SCAN+rVV10": {"on_each_member's_sign": {"agree": 1, "disagree": 1, "too_close_to_tell": 1}, "on_each_pair's_order": {"agree": 3, "disagree": 0}, "mean_difference": 0.3, "mean_absolute_difference_as_percent_of_the_mean_size": 75.6, "mean_absolute_difference_in_changes_between_members_as_percent_of_their_mean_size": 8.5}}}]}